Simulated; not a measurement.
{"formula": "Pb3SnTe4", "space_group": "Pm-3m", "property": "Seebeck coefficient against doping and temperature", "of": {"carriers": "electrons"}, "method": {"name": "Boltzmann equation at a constant relaxation time, on HSE06's bands with spin–orbit coupling, as our own script fitted them to its levels and r²SCAN's", "program": "The DFT code and BoltzTraP2 26.3.1", "known_error": "In our tests on five undoped semimetals at 300 K, it had the wrong sign in two, and missed the measured coefficients by 8 to 79 μV/K, while it gave another, Fe₂VAl, a false gap of about 1 eV. In later tests with the DFT code on ScAs and WSi₂, whose bands overlap by over 1 eV, it had the right signs, and missed their small coefficients by up to 7 μV/K. Our only test on a doped crystal whose bands overlap by over 0.1 eV in r²SCAN was Cu₃SbSe₄, which is really a semiconductor, and there it missed measured coefficients by up to 370 μV/K."}, "notes": ["Each mass is that of one parabolic band with as many electrons and the same conductivity or Seebeck coefficient. Those are of the electrons alone, and count the undoped crystal's own among them.", "While one sign of carrier conducts, the coefficient depends on how the relaxation time changes with energy, and not on its length. The second set of values has scattering in proportion to the density of states, which in doped crystals missed measurements by more, nearly always falling short, and sometimes had the wrong sign. Among undoped semimetals it had the measured sign in CoSi, NbP, NbAs, TaAs and ScAs, but on r²SCAN's bands not in Fe₂VAl.", "Doping only moves the Fermi level in the static crystal's bands, which is crude at 10²¹ per cm³. Phonon drag and polarons are left out, and whether the crystal can be so doped or so heated isn't calculated.", "The remaining notes are on the crystal's structure and ground state.", "Without spin–orbit coupling, the gap in r²SCAN+rVV10 of a compound of Pb, Bi or Po can be far wider than the real one, as it is in PbTe and Bi₂Te₃.", "With spin–orbit coupling a gap in r²SCAN+rVV10 is usually too narrow, so it needn't be nearer the real one than the gap without."], "caution": "Some of these results are doubtful; see the notes after them.", "structure": {"cell": {"a": 6.454}, "sites": [["Pb", "3c", 0, 0.5, 0.5], ["Sn", "1a", 0, 0, 0], ["Te", "1b", 0.5, 0.5, 0.5], ["Te", "3d", 0.5, 0, 0]], "relaxed_in": "r²SCAN+rVV10", "starting_structure": "an ordered model of a disordered alloy, made by putting other elements into a structure from the Materials Project or the Crystallography Open Database and relaxing it with the learned potential PET-OMat"}, "values": {"net_doping_per_cm3": [1e+18, 1e+19, 1e+20, 1e+21], "seebeck_coefficient_microvolt_per_K": {"300 K": [-3, -62, -46, null], "600 K": [-40, -80, -89, null], "900 K": [-42, -72, -123, null]}, "seebeck_coefficient_with_scattering_by_density_of_states_microvolt_per_K": {"300 K": [-26, 17, -17, null], "600 K": [-14, -7, -17, null], "900 K": [-18, -16, -15, null]}, "conductivity_over_relaxation_time_1e18_per_ohm_m_s": {"300 K": [2.7, 3.5, 19, null], "600 K": [4.2, 4.8, 18, null], "900 K": [6.5, 6.9, 17, null]}, "undoped_seebeck_coefficient_microvolt_per_K": {"300 K": 6, "600 K": -35, "900 K": -39}, "undoped_seebeck_coefficient_with_scattering_by_density_of_states_microvolt_per_K": {"300 K": -30, "600 K": -15, "900 K": -18}, "undoped_conductivity_over_relaxation_time_1e18_per_ohm_m_s": {"300 K": 2.7, "600 K": 4.2, "900 K": 6.5}, "undoped_carriers_of_each_sign_per_cm3": {"300 K": 4.1e+18, "600 K": 9.2e+18, "900 K": 1.9e+19}, "fermi_level_above_the_conduction_band_bottom_eV": {"300 K": [0.13, 0.18, 0.37, null], "600 K": [0.13, 0.17, 0.35, null], "900 K": [0.14, 0.16, 0.33, null]}, "conductivity_mass_in_electron_masses": {"300 K": [0.065, 0.087, 0.15, null], "600 K": [0.098, 0.11, 0.16, null], "900 K": [0.13, 0.13, 0.17, null]}, "seebeck_mass_in_electron_masses": {"300 K": [0.086, 0.13, 0.33, null], "600 K": [0.16, 0.19, 0.34, null], "900 K": [0.25, 0.26, 0.37, null]}, "highest_power_factor_over_relaxation_time_1e10_W_per_m_K2_s": {"300 K": 4.8, "600 K": 19, "900 K": 45}, "doping_at_that_power_factor_per_cm3": {"300 K": 6e+19, "600 K": 5e+20, "900 K": 5e+20}, "seebeck_coefficient_at_that_power_factor_microvolt_per_K": {"300 K": -63, "600 K": -58, "900 K": -85}, "with_a_coefficient_of_at_least_100_microvolt_per_K": {"highest_power_factor_over_relaxation_time_1e10_W_per_m_K2_s": {"600 K": 14, "900 K": 33}, "doping_at_that_power_factor_per_cm3": {"600 K": 7e+19, "900 K": 2e+20}, "seebeck_coefficient_at_that_power_factor_microvolt_per_K": {"600 K": -100, "900 K": -101}}, "overlap_of_these_bands_eV": 0.12}, "ground_state": {"method": "r²SCAN+rVV10", "program": "dft", "energy_above_hull_meV_per_atom": 5, "magnetic_order": "none"}, "notes_on_the_results": {"notes": ["The bands are r²SCAN's, corrected by a fit to HSE06's own levels at 58 k-points. Near the edges the fit misses a point that is left out of it by about 30 meV, on average.", "The bands have an overlap of 0.12 eV, against an overlap of 0.14 eV in r²SCAN with spin–orbit coupling. A narrow gap or an overlap can change much with the method, and these results with it.", "Within 0.3 eV of their bottom, the conduction bands have minima at R (one valley, shared by 2 bands) and at a point near k = (0.45, 0.45, 0.45) (8 valleys, 0.16 eV higher). Here k is in the reciprocal axes of the conventional cell. Valleys with a barrier of under 15 meV between them count as one. Where two bands cross, the interpolation can make the crossing look like a valley.", "The sums count the calculated bands' states within 1.2 eV of the band edges, with BoltzTraP2's limit on the Fermi function's argument (fd._FD_XMAX) set to 60. For the second set, our script finds the mean squared velocity at each energy in bins of 0.005 meV, on up to eight randomly shifted k-meshes.", "BoltzTraP2 interpolated the bands from 110 k-points that symmetry leaves distinct, and misses further points near the edges by about 5 meV. As a check, the sums were repeated with those further points in the interpolation, and on a coarser mesh of the interpolated bands, each time with other random shifts. That changes the given tables of Seebeck coefficients and conductivities by 5% or less, with a coefficient's size taken as at least 86 μV/K and at most 500.", "The undoped crystal's own electrons and holes change the coefficient by 10 μV/K or more up to 10¹⁹ per cm³ at 300 K, up to 10¹⁹ at 600 K and up to 10¹⁹ at 900 K, and the second set's often at heavier doping and lower temperature too. Those values hang on the overlap, and on giving electrons and holes the same relaxation time.", "The undoped values hang on the overlap, and the coefficient above all on the assumption that electrons and holes have the same relaxation time. At 300 K the two sets disagree even in its sign, so the bands alone don't settle it.", "A null Seebeck coefficient at one doping is where the Fermi level would lie over 0.5 eV beyond the overlap, which wasn't calculated.", "The highest power factor is sought among the dopings of 10¹⁷ to 10²¹ per cm³ that give the coefficient the carriers' own sign, and leave the Fermi level within 0.5 eV of the overlap. At 600 and 900 K it is still rising at one of those limits. At 300, 600 and 900 K its coefficient is under 100 μV/K in size, so the carriers' own conduction of heat would leave a poor thermoelectric."]}, "run_times": {"this_property": ["r²SCAN single point, 2 runs (8 atoms): 3 s (32 k-points) and 5 s (128 k-points) on 4 vCPUs (AMD EPYC).", "r²SCAN single point with band energies, 3 runs (8 atoms, 5×5×5 k-mesh): from 4 s (bands at 2 k-points) to 10 s (bands at 36 k-points) on 4 vCPUs (AMD EPYC), summing to 19 s.", "r²SCAN+SOC single point with band energies, 4 runs (8 atoms, 5×5×5 k-mesh): from 8 s (bands at 14 k-points) to 30 s (bands at 108 k-points) on 16 vCPUs (AMD EPYC), summing to 78 s.", "r²SCAN+SOC single point with band energies (8 atoms, 5×5×5 k-mesh, bands at 4 k-points): 16 s on 4 vCPUs (AMD EPYC).", "Gaussian-process model of a hybrid's correction to the bands, 5 runs: 1 to 2 s each on 4 vCPUs (AMD EPYC), summing to 8 s.", "HSE06+SOC single point with band energies, 5 runs (8 atoms, 3×3×3 k-mesh, light settings): from 2.0 min to 2.4 min (both of those: bands at 12 k-points) on 16 vCPUs (AMD EPYC), summing to 11 min.", "BoltzTraP2, band interpolation and Boltzmann transport, 3 runs (8 atoms, 12 bands): from 11 s to 34 s (both of those: 110 irreducible k-points) on 4 vCPUs (AMD EPYC), summing to 58 s.", "BoltzTraP2, band interpolation and search for valleys (8 atoms, 12 bands, 110 irreducible k-points): 6 s on 4 vCPUs (AMD EPYC).", "Together these used 3.4 vCPU-hours."]}}